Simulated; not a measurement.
{"formula": "Lu2O3", "space_group": "Ia-3", "property": "the elastic constants, and the bulk, shear and Young's moduli", "method": {"name": "small strains, starting from the crystal as relaxed in LDA", "program": "our DFT code", "run_in": "LDA", "as_run": ["Our DFT code strained the relaxed crystal, in LDA."], "in_general": "The cell is strained slightly along each independent direction, its atoms are relaxed, and the elastic constants are read from the stresses, in the ground state's own method and magnetic order. The moduli are Hill's means for a dense polycrystal at 0 K. They say how a perfect crystal gives at first, and nothing of when it yields or breaks. Our DFT code, VASP or ABINIT gives the forces and stresses, and our own scripts fit the constants to them. Outside our DFT code they also relax the atoms, and they correct VASP's stress for its cutoff."}, "notes": ["Our DFT code strained the relaxed crystal, in LDA."], "structure": {"cell": {"a": 10.209}, "sites": [["Lu", "8a", 0, 0, 0], ["Lu", "24d", 0.2832, 0, 0.25], ["O", "48e", 0.0976, 0.1418, 0.6297]], "relaxed_in": "LDA", "starting_structure": "a published one from the Crystallography Open Database, whose coordinates are uncertain"}, "values": {"bulk_modulus_in_GPa": 174, "shear_modulus_in_GPa": 76, "Young's_modulus_in_GPa": 198}, "notes_on_the_results": {"notes": ["Elastic constants in GPa (atoms relaxed under strains of about 1%): C₁₁ = 259, C₁₂ = 132, C₄₄ = 85.0.", "A polycrystal, by Hill's mean: bulk modulus 174 GPa, shear modulus 75.6 GPa, Young's modulus 198 GPa, Poisson's ratio 0.31."]}, "run_times": {"this_calculation": ["Our DFT code, LDA relaxation in a fixed cell for the elastic constants, 3 runs (40 atoms, 32 k-points): from 18 s (3 steps) to 64 s (4 steps) on 16 vCPUs, summing to 2.2 min."]}}